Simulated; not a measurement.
{"formula": "Pu2O2(CN2)", "space_group": "P-3m1", "property": "Bader charges", "method": {"name": "r²SCAN, with Bader's analysis of the density", "program": "our DFT code", "known_error": "In our tests on over 100 crystals, our DFT code's and VASP's mean charges of an element differed by 0.01 e in the median, and by about 0.3 e at most, in perchlorates, where our DFT code's match a calculation with all the electrons."}, "notes": ["A Bader charge is not an oxidation state: in a salt it's usually smaller, and in an alloy it also counts how the atoms share the space.", "Our own script averages the atoms' charges, and gives any maximum of the density on a bond between two like atoms of a non-metal or metalloid to those atoms.", "The values leave out spin–orbit coupling.", "The remaining notes are on the crystal's structure and ground state.", "A partly filled 5f shell has several states in r²SCAN, and a calculation can end in one that is up to 0.1 eV per atom above the lowest, with another gap and another ranking of the magnetic orders.", "r²SCAN puts the filled 5f levels of plutonium too high and the empty ones too low, so the real gap may be much wider than r²SCAN's.", "With spin–orbit coupling a gap in r²SCAN is usually too narrow, so it needn't be nearer the real one than the gap without.", "r²SCAN can choose the wrong magnetic order, or give one to a crystal that really has none."], "caution": "The crystal's structure or ground state is in some doubt; see the notes after the results.", "values": {"mean_charges_e": {"Pu": 2.1, "C": 1.71, "O": -1.34, "N": -1.62}, "mean_basin_volumes_Å3": {"Pu": 18.8, "C": 8.1, "O": 13.1, "N": 17.6}}, "structure": {"cell": {"a": 3.874, "c": 8.257}, "sites": [["Pu", "2d", "1/3", "2/3", 0.3173], ["C", "1a", 0, 0, 0], ["O", "2d", "1/3", "2/3", 0.602], ["N", "2c", 0, 0, 0.1486]], "relaxed_in": "r²SCAN", "starting_structure": "a calculated one, made by putting other elements into a structure from the Materials Project or the Crystallography Open Database and relaxing it with the learned potential PET-OMat"}, "ground_state": {"method": "r²SCAN", "program": "our DFT code", "energy_above_hull_meV_per_atom": 0, "magnetic_order": "antiferromagnetic"}, "notes_on_the_results": {"notes": ["The remaining notes are on the crystal's structure and ground state.", "The ground state's moments on plutonium are the spins alone, without the orbital moments that spin–orbit coupling brings. The real moments on plutonium, and their order, may be quite different, or they may vanish.", "A distortion to a lower symmetry strains the crystal by up to 1.1% and shifts atoms by up to 0.06 Å, which is averaged out in the structure that is given."]}, "run_times": {"this_property": ["Our DFT code, r²SCAN single point with Bader charges (28 atoms, 144 k-points, spin-polarised): 12 min on 16 vCPUs (Intel Xeon)."]}}